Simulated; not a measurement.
{"formula": "Zr6Co16Ge7", "space_group": "Fm-3m", "property": "orbital make-up of the electronic states", "method": {"name": "r²SCAN, with Löwdin's projections of the states", "program": "our DFT code", "known_error": "In our tests on 61 crystals, our DFT code and VASP agreed within 0.05 eV on a centre and 1 point on a share nine times in ten, but another choice of orbitals often changes a share by 10 to 60% of itself, and typically moves a centre by 0.1 eV, or by 0.3 for an early metal's d and 0.7 for a metal's p."}, "notes": ["Our DFT code projects the states on free atoms' orbitals, made orthogonal by Löwdin's method, and our own script averages over energy, so counts and shares are approximate.", "A shell's centre is the mean energy of the middle 80% of its filled states, over all its element's atoms, and its marks are the means around their 10% and 90% points. Its count includes its share of the bonds, so a formally empty shell has one too.", "Energies are from the Fermi level, and states are counted down to −12 eV, or −17 for Zr 4d, Ge 4s and Ge 4p. A shell may have gaps between its marks, so its centre is a mean and needn't be a level. Weight in a distant band can pull a mark far out, and the centre too.", "Densities of states are of both spins, and are converged to about 5%, except beside narrow peaks and in dips. Those at the Fermi level are averaged over about 0.1 eV, so beside a steep edge they take in its tail.", "The rest of the states lies in shells that aren't named, such as most elements' outer s, or in no orbital, as between the atoms. Most metals' empty p shells aren't projected on, so their neighbours' counts and shares take in part of that weight.", "The remaining notes are on the crystal's structure and ground state.", "r²SCAN puts the magnetic metals Cr, Fe and Co too low in energy beside many of their compounds, so one that has been made can seem unstable, most of all where that element is among its competing phases.", "r²SCAN can give a metal moments that are too large, or that the real one lacks, and can choose the wrong order."], "structure": {"cell": {"a": 11.574}, "sites": [["Zr", "24e", 0.2907, 0, 0], ["Co", "32f", 0.1206, 0.1206, 0.1206], ["Co", "32f", 0.3258, 0.3258, 0.3258], ["Ge", "4a", 0, 0, 0], ["Ge", "24d", 0, 0.25, 0.25]], "relaxed_in": "r²SCAN", "starting_structure": "a calculated one from the Materials Project"}, "values": {"filled_shells": {"Zr 4d": {"electrons_per_atom": 3.1, "centre_eV": -2.31, "lower_mark_eV": -6.0, "upper_mark_eV": -0.5}, "Co 3d": {"electrons_per_atom": 7.9, "centre_eV": -2.17, "lower_mark_eV": -4.2, "upper_mark_eV": -0.7}, "Ge 4s": {"electrons_per_atom": 1.3, "centre_eV": -10.07, "lower_mark_eV": -11.2, "upper_mark_eV": -6.0}, "Ge 4p": {"electrons_per_atom": 3.2, "centre_eV": -4.29, "lower_mark_eV": -6.3, "upper_mark_eV": -1.4}}, "states_at_the_fermi_level_per_eV_per_atom": 0.4, "mean_states_per_eV_per_atom_in_ranges_from_the_fermi_level": {"−1.5 to 0 eV": 1.14, "−0.3 to 0 eV": 0.48, "0 to 0.3 eV": 0.53, "0 to 1.5 eV": 0.71}, "shares_at_the_fermi_level_percent": {"Co 3d": 59, "Zr 4d": 20, "Ge 4p": 10, "the rest": 10}, "states_at_the_fermi_level_per_eV_per_atom_of_its_element": {"Zr 4d": 0.39, "Co 3d": 0.43, "Ge 4s": 0.008, "Ge 4p": 0.17}}, "ground_state": {"method": "r²SCAN", "program": "our DFT code", "energy_above_hull_meV_per_atom": 37, "magnetic_order": "antiferromagnetic"}, "notes_on_the_results": {"notes": ["Within 1.5 eV of the Fermi level the density of states, per eV and atom and averaged over about 0.1 eV, is highest (1.99) at −0.75 eV. It stays above half of that from −0.97 to −0.48 eV. Within 1.5 eV of the Fermi level it is lowest (0.40) at +0.05 eV."]}, "run_times": {"this_property": ["Our DFT code, r²SCAN single point with density of states (29 atoms, 6×6×6 k-mesh, 10×10×10 k-mesh for the density of states, spin-polarised): 7.3 min on 16 vCPUs (AMD EPYC)."]}}